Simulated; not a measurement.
{"series": "Loss of tBu from MH3(tBu) as a radical, in the gas", "what_changes": "the central atom, M", "about": "These values are gathered from the members' own records, and the series may have further members that aren't given here. A pair of members is compared in the methods that have both. The methods disagree on it if two put it in opposite orders, each by more than any stated margin, and it's otherwise too close to tell if one is within that margin. Signs are counted likewise. A percentage is null where the mean size is within the margin. Agreement between methods doesn't show that they're right.", "quantities": [{"quantity": "the reaction's enthalpy at 298 K, in kJ/mol", "methods_and_checks": ["Single points, in Gaussian bases, on PBE0-D3(BJ) structures, with shared vibrational and spin–orbit terms. CCSD(T) is in a triple-zeta basis, with MP2's correction to quadruple zeta. A member may never have been made. The check that follows covers only the members that are marked as within it. On 36 measured main-group bond enthalpies (nearly all to H, halogens or alkyls, and none of them to Ga or In), ωB97M-V is off by a mean of 10 kJ/mol (3.1%), and passes the marks that were set beforehand."], "members": [{"member": "SiH3(tBu)", "note": "It's within the check.", "ωB97M-V": 334.0, "PBE0-D3(BJ)": 308.5, "r²SCAN-D4": 290.9, "ωB97M(2)": 337.9, "CCSD(T)": 331.5}, {"member": "GeH3(tBu)", "note": "It's within the check.", "ωB97M-V": 287.4, "PBE0-D3(BJ)": 273.7, "r²SCAN-D4": 257.8, "ωB97M(2)": 299.5, "CCSD(T)": 298.6}, {"member": "SnH3(tBu)", "note": "It's within the check.", "ωB97M-V": 244.4, "PBE0-D3(BJ)": 230.0, "r²SCAN-D4": 213.0, "ωB97M(2)": 254.4, "CCSD(T)": 254.3}], "agreement": {"margin": 4.0, "all methods": {"on_each_member's_sign": {"agree": 3, "disagree": 0}, "on_each_pair's_order": {"agree": 3, "disagree": 0}}, "PBE0-D3(BJ) against ωB97M-V": {"on_each_member's_sign": {"agree": 3, "disagree": 0}, "on_each_pair's_order": {"agree": 3, "disagree": 0}, "mean_difference": -17.9, "mean_absolute_difference_as_percent_of_the_mean_size": 6.2, "mean_absolute_difference_in_changes_between_members_as_percent_of_their_mean_size": 13.2}, "r²SCAN-D4 against ωB97M-V": {"on_each_member's_sign": {"agree": 3, "disagree": 0}, "on_each_pair's_order": {"agree": 3, "disagree": 0}, "mean_difference": -34.7, "mean_absolute_difference_as_percent_of_the_mean_size": 12.0, "mean_absolute_difference_in_changes_between_members_as_percent_of_their_mean_size": 15.1}, "ωB97M(2) against ωB97M-V": {"on_each_member's_sign": {"agree": 3, "disagree": 0}, "on_each_pair's_order": {"agree": 3, "disagree": 0}, "mean_difference": 8.67, "mean_absolute_difference_as_percent_of_the_mean_size": 3.0, "mean_absolute_difference_in_changes_between_members_as_percent_of_their_mean_size": 9.2}, "CCSD(T) against ωB97M-V": {"on_each_member's_sign": {"agree": 3, "disagree": 0}, "on_each_pair's_order": {"agree": 3, "disagree": 0}, "mean_difference": 6.2, "mean_absolute_difference_as_percent_of_the_mean_size": 2.7, "mean_absolute_difference_in_changes_between_members_as_percent_of_their_mean_size": 15.3}}}, {"quantity": "the length of the bond that breaks, in Å", "methods_and_checks": ["Relaxed in PBE0-D3(BJ), in the DFT code. On 33 measured gas-phase bond lengths, PBE0-D3(BJ) is off by a mean of 0.009 Å (0.5%), and passes the marks that were set beforehand."], "members": [{"member": "SiH3(tBu)", "PBE0-D3(BJ)": 1.891}, {"member": "GeH3(tBu)", "PBE0-D3(BJ)": 1.972}, {"member": "SnH3(tBu)", "PBE0-D3(BJ)": 2.176}]}]}